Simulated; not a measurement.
{"formula": "Ca3Ni3Zn", "space_group": "Cmcm", "property": "electric field gradients and quadrupole couplings", "method": {"name": "r²SCAN", "program": "our DFT code", "known_error": "In our tests on 74 crystals, 83 quadrupole couplings of various elements lay typically 10% from the measured ones, and within 25% four times in five, though small ones can be far off."}, "notes": ["The gradients are for atoms at rest. Vzz is the tensor's principal value of largest size. A coupling is the size of eQVzz/h, for the isotope's tabulated quadrupole moment Q (Stone, IAEA, INDC(NDS)-0833, 2021). A site's number counts its element's sites in the structure's order."], "caution": "Some of these results are doubtful; see the notes after them.", "values": {"sites": {"Ca1": {"Vzz_1e21_V_per_m2": -1.22, "asymmetry": 0.8, "isotope": "43Ca", "quadrupole_coupling_size_MHz": 1.21, "highest_NQR_line_MHz": 0.241}, "Ca2": {"Vzz_1e21_V_per_m2": 2.73, "asymmetry": 0.78, "isotope": "43Ca", "quadrupole_coupling_size_MHz": 2.7, "highest_NQR_line_MHz": 0.541}, "Ni1": {"Vzz_1e21_V_per_m2": -1.58, "asymmetry": 0.56, "isotope": "61Ni", "quadrupole_coupling_size_MHz": 6.2, "highest_NQR_line_MHz": 3.26}, "Ni2": {"Vzz_1e21_V_per_m2": 2.61, "asymmetry": 0.86, "isotope": "61Ni", "quadrupole_coupling_size_MHz": 10.2, "highest_NQR_line_MHz": 5.71}, "Zn": {"Vzz_1e21_V_per_m2": 6.66, "asymmetry": 0.99, "isotope": "67Zn", "quadrupole_coupling_size_MHz": 19.7, "highest_NQR_line_MHz": 5.21}}}, "structure": {"cell": {"a": 4.164, "b": 10.297, "c": 12.848}, "sites": [["Ca", "4c", 0, 0.0091, 0.25], ["Ca", "8f", 0, 0.2778, 0.6055], ["Ni", "4c", 0, 0.3261, 0.25], ["Ni", "8f", 0, 0.4334, 0.0856], ["Zn", "4a", 0, 0, 0]], "relaxed_in": "r²SCAN", "starting_structure": "a calculated one from the Alexandria database"}, "ground_state": {"method": "r²SCAN", "program": "our DFT code", "energy_above_hull_meV_per_atom": 5, "magnetic_order": "none"}, "notes_on_the_results": {"notes": ["The gradient at Ni1 and Ni2 is less sure than the known error says. In our repeats of gradients over 0.3 × 10²¹ V/m² that passed our other checks, our DFT code's and VASP's sizes differed by over a quarter at 17 of 48 sites of Ni and 12 of 44 of Ir, against 4% of all others.", "At Ca1, Ca2, Ni1 and Ni2, a coarser mesh of k-points may change the gradient by up to a quarter, or by 0.04 × 10²¹ V/m² where it is small.", "Where the asymmetry is near 1, Vzz's sign and axis say little."]}, "run_times": {"this_property": ["Our DFT code, r²SCAN single point with electric field gradients, 2 runs (14 atoms): 17 s (324 k-points) and 31 s (768 k-points) on 16 vCPUs (AMD EPYC)."]}}